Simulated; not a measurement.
{"material": "amorphous Ta₅₀Zr₃₀Te₂₀ oxide", "family": "optical oxide films and glasses", "design": {"base": "Ta", "second": "Zr", "second_percent": 30, "third": "Te", "third_percent": 20, "fourth": null, "fourth_percent": 0}, "nominal_atomic_percent": {"O": 69.23, "Ta": 15.38, "Te": 6.15, "Zr": 9.23}, "method": "One cell of this glass, which learned potentials quenched from the melt and DFT then relaxed. One cell's values scatter about the glass's. Springs kept the hot anions from pairing. So fast a quench leaves more disorder than a real glass has, and the composition may really crystallise or unmix. VASP then calculated the cells in r²SCAN+rVV10 at one k-point, without spin. A cell counts as relaxed if no force is over 0.15 eV/Å. A learned potential proposes how the ions follow a strain or a field, and directions in which it slides are pinned. That can leave one cell's modulus a fifth too high. The moduli are Voigt's averages, an upper bound. Neighbours are counted within 1.32 times the cation's usual distance to its three nearest anions, and their means are over the cations. The mean bond length averages each kind of bond's median. The formation energy is from the elements' crystals and molecules, whose runs had their own cutoff and k-meshes, with no correction. The electrons' responses are plain r²SCAN's. The spectrum is of independent electrons on a finer mesh, with the empty bands raised by HSE06's shift. Tauc's line is fitted where α is 30,000 to 200,000 per cm, and no gap is given where it ends well below the cells' lowest transitions. The index is at 633 nm, from ε∞ in a finite field, with that spectrum's dispersion.", "check_against_measurements": {"summary": "Against measurements on dense films and bulk glasses of oxides and oxynitrides, this method's mean error, and its root-mean-square error in a change, were: density 1% low and 5% (45 cases); Young's modulus 18% low and 21% (29 cases); index 1% high and 3% (34 cases); dielectric constant κ 3% low and 37% (76 cases); Tauc gap 13% low and 23% (31 cases, and 1 with no value). Over amorphous materials of all sorts, they were 1% high and 2% for 50 bond lengths, and 1% high and 13% for 53 coordination numbers. No formation energy or thermal conductivity was compared.", "properties": {"density": {"bar": "met", "least_change_taken_as_resolved": "12%"}, "Young's modulus": {"bar": "missed, with an error in a change of 21% (23% among films), against a bar of 11% and 64% for predicting no change", "least_change_taken_as_resolved": "26%"}, "refractive index": {"bar": "missed, with an error in a change of 4.1% among films, against a bar of 3.5% and 19% for predicting no change", "least_change_taken_as_resolved": "7%"}, "dielectric constant κ": {"bar": "missed, with an error in a change of 37% (45% among films), against a bar of 15% and 90% for predicting no change", "least_change_taken_as_resolved": "57%"}, "Tauc gap": {"bar": "missed, with an error in a change of 23%, against a bar of 9% and 39% for predicting no change", "least_change_taken_as_resolved": "26%"}, "mean bond length": {"bar": "missed, with an error in a change of 2.7% among films, against a bar of 2% and 22% for predicting no change", "least_change_taken_as_resolved": "4%"}, "mean coordination number": {"bar": "missed, with an error in a change of 13% (15% among films), against a bar of 10% and 69% for predicting no change", "least_change_taken_as_resolved": "17%"}}}, "known_limit": "In the comparison with measurements, five of nine films with much La or Zr had a calculated κ of 1.6 to 1.8 times the measured one, though two of LaLuO₃ had a third too little. So a rise in κ that comes from adding either may not be real.", "atoms_in_the_cell": {"O": 70, "Ta": 16, "Te": 6, "Zr": 9}, "density_g_per_cm3": 6.351, "youngs_modulus_gpa": 88.159, "mean_coordination": 5.742, "mean_bond_length_angstrom": 2.021, "formation_energy_ev_per_atom": -2.825, "static_dielectric_constant": 18.768, "refractive_index": 2.088, "tauc_gap_ev": 4.4, "bulk_modulus_gpa": 60.363, "shear_modulus_gpa": 35.079, "electronic_dielectric_constant": 4.178, "hse06_gap_between_levels_at_gamma_ev": 4.157, "failures": [], "structure_from_the_learned_potential": {"cubic_cell_side_angstrom": 11.506, "positions_angstrom": {"O": [[5.707, 4.5, 1.091], [2.753, 1.619, 4.43], [10.58, 7.078, 7.612], [6.432, 3.7, 3.642], [9.379, 0.635, 0.225], [4.452, 5.155, 4.212], [2.864, 4.714, 2.356], [4.935, 6.95, 11.052], [4.421, 2.23, 2.481], [9.075, 4.281, 4.007], [2.616, 3.097, 6.906], [6.727, 8.311, 2.968], [0.025, 10.74, 10.826], [6.928, 4.668, 9.949], [4.792, 6.244, 8.846], [0.67, 3.039, 3.344], [2.157, 2.281, 1.301], [3.605, 8.893, 0.255], [10.935, 6.807, 0.188], [1.421, 0.135, 2.952], [3.235, 7.923, 7.77], [5.51, 9.081, 4.995], [6.068, 10.179, 1.277], [8.775, 6.509, 9.849], [10.444, 0.985, 3.498], [1.234, 4.444, 11.257], [8.005, 2.233, 5.284], [4.448, 7.233, 2.72], [8.747, 2.918, 10.49], [9.318, 6.832, 2.137], [5.66, 6.634, 6.296], [8.21, 3.019, 1.671], [10.782, 3.164, 0.989], [0.577, 1.537, 8.38], [7.891, 2.931, 7.724], [0.684, 11.147, 5.55], [0.054, 5.411, 2.269], [8.479, 5.185, 0.536], [1.669, 7.363, 2.91], [3.261, 0.255, 6.992], [5.45, 2.267, 6.37], [1.938, 6.815, 10.446], [9.444, 9.014, 0.175], [1.581, 5.017, 8.476], [7.446, 0.444, 2.634], [1.511, 5.565, 5.117], [7.731, 10.71, 10.465], [0.908, 8.806, 0.964], [8.241, 5.772, 7.456], [4.322, 11.055, 3.123], [0.022, 1.95, 6.006], [8.485, 8.247, 6.051], [6.692, 0.095, 5.179], [10.932, 4.614, 6.574], [0.825, 8.147, 5.874], [9.46, 0.196, 6.258], [9.406, 9.119, 8.876], [7.091, 7.547, 0.086], [6.924, 7.877, 8.687], [8.408, 9.988, 3.962], [6.356, 1.879, 11.493], [2.829, 11.4, 0.658], [10.16, 6.631, 4.748], [2.332, 9.578, 9.697], [10.72, 3.77, 9.141], [10.636, 8.654, 3.159], [7.269, 6.3, 4.282], [0.426, 10.162, 7.776], [3.538, 7.325, 5.122], [9.901, 0.328, 8.928]], "Ta": [[9.566, 10.387, 10.222], [6.471, 6.559, 9.907], [2.711, 6.153, 3.846], [11.066, 0.348, 7.311], [3.6, 1.762, 6.132], [3.09, 0.715, 2.349], [11.381, 6.372, 6.029], [8.715, 7.632, 7.751], [0.591, 1.378, 4.226], [1.71, 10.084, 11.357], [1.205, 3.801, 1.587], [7.222, 3.556, 0.234], [4.834, 3.996, 2.671], [9.039, 7.174, 0.139], [11.499, 7.513, 2.012], [5.532, 7.351, 4.403]], "Te": [[10.405, 2.024, 10.872], [1.72, 9.709, 6.428], [7.53, 4.412, 5.042], [3.956, 6.307, 7.055], [7.119, 1.327, 6.752], [0.525, 5.65, 9.935]], "Zr": [[8.744, 4.31, 8.732], [9.599, 4.593, 2.121], [5.303, 8.27, 1.135], [8.727, 0.444, 4.296], [3.428, 7.845, 9.899], [7.26, 0.23, 0.632], [8.783, 8.031, 3.943], [6.244, 10.382, 3.536], [0.677, 3.37, 7.556]]}}, "structure_relaxed_by_dft": {"cubic_cell_side_angstrom": 11.356, "positions_angstrom": {"O": [[5.698, 4.387, 0.977], [2.761, 1.504, 4.37], [10.24, 7.119, 7.741], [6.218, 4.033, 3.727], [9.286, 0.569, 0.139], [3.613, 4.273, 4.258], [2.822, 4.788, 1.979], [4.937, 6.785, 10.821], [4.366, 2.339, 2.301], [9.022, 4.195, 4.05], [2.547, 3.084, 6.92], [6.619, 8.18, 3.017], [0.19, 10.495, 10.63], [6.951, 4.581, 9.847], [4.836, 6.15, 8.602], [1.036, 3.129, 3.269], [2.119, 2.231, 0.995], [3.593, 8.642, 0.273], [10.936, 6.58, 0.353], [1.355, 0.242, 2.74], [3.267, 7.719, 7.479], [5.013, 8.872, 4.775], [6.003, 9.927, 1.302], [8.77, 6.559, 9.808], [10.255, 1.244, 3.357], [1.405, 4.5, 10.779], [7.71, 2.202, 5.177], [4.785, 6.447, 2.617], [8.734, 2.873, 10.269], [9.314, 6.713, 2.259], [5.526, 6.25, 6.091], [8.159, 2.969, 1.719], [10.766, 3.333, 0.955], [0.626, 1.598, 8.173], [7.822, 2.901, 7.59], [0.627, 11.044, 5.383], [0.313, 5.34, 2.516], [8.485, 5.097, 0.561], [1.765, 7.19, 3.181], [3.073, 0.2, 6.879], [5.341, 2.17, 6.418], [1.831, 6.992, 10.075], [9.503, 8.875, 0.263], [1.165, 5.397, 7.984], [7.212, 0.51, 2.62], [1.06, 5.044, 5.394], [7.64, 10.367, 10.414], [1.067, 8.707, 1.071], [7.686, 5.968, 7.757], [4.279, 10.985, 3.054], [11.348, 2.026, 5.838], [8.203, 8.334, 6.023], [6.61, 11.327, 5.211], [10.167, 4.619, 6.859], [0.794, 7.979, 5.974], [9.285, 0.319, 6.221], [9.326, 9.328, 8.644], [7.063, 7.377, 0.166], [6.775, 8.137, 8.782], [8.337, 9.935, 3.822], [6.338, 1.81, 11.243], [2.971, 11.253, 0.587], [9.989, 6.601, 4.92], [2.646, 9.581, 9.478], [10.698, 3.592, 9.071], [10.621, 8.581, 3.289], [7.286, 6.3, 4.344], [0.535, 10.097, 7.627], [3.366, 6.645, 4.932], [9.835, 0.575, 8.941]], "Ta": [[9.526, 10.261, 10.265], [6.489, 6.457, 9.642], [2.089, 5.404, 3.841], [10.969, 0.401, 7.129], [3.508, 1.751, 6.094], [3.117, 0.819, 2.267], [11.13, 6.336, 6.283], [8.434, 7.834, 7.761], [0.617, 1.456, 4.03], [1.928, 9.895, 11.181], [1.265, 3.788, 1.226], [7.196, 3.479, 0.21], [4.684, 4.145, 2.591], [8.978, 7.036, 0.271], [0.184, 7.462, 2.154], [5.391, 7.128, 4.339]], "Te": [[10.384, 1.916, 10.388], [1.756, 9.62, 6.242], [7.497, 4.442, 5.082], [3.798, 5.996, 6.853], [7.03, 1.246, 6.724], [0.423, 5.797, 9.782]], "Zr": [[8.722, 4.296, 8.512], [9.563, 4.481, 2.157], [5.314, 7.98, 1.134], [8.561, 0.561, 4.143], [3.546, 7.762, 9.595], [7.158, 0.169, 0.609], [8.72, 7.968, 3.971], [6.119, 10.2, 3.529], [0.556, 3.452, 7.308]]}}, "run_times": ["melt and quench on the learned potential PET-MAD-S 1.6 (with VASP's single points, to correct its pressure), 6 runs (97 to 104 atoms): 6,930 to 9,003 s each on 4 vCPUs (AMD EPYC).", "r²SCAN+rVV10 relaxation in VASP, 6 runs (97 to 104 atoms): 406 to 1,318 s each on 16 vCPUs (AMD EPYC, Intel Xeon).", "r²SCAN response to a field in VASP, 4 runs (101 to 104 atoms): 1,719 to 2,826 s each on 16 vCPUs (AMD EPYC).", "r²SCAN+rVV10 force constants in VASP, 4 runs (101 to 104 atoms): 612 to 1,186 s each on 16 vCPUs (AMD EPYC, Intel Xeon).", "r²SCAN+rVV10 elastic constants in VASP, 6 runs (97 to 104 atoms): 923 to 1,728 s each on 16 vCPUs (AMD EPYC, Intel Xeon).", "HSE06 levels in VASP, 4 runs (101 to 104 atoms): 278 to 330 s each on 16 vCPUs (AMD EPYC).", "r²SCAN optical spectrum in VASP, 4 runs (101 to 104 atoms): 677 to 971 s each on 16 vCPUs (AMD EPYC, Intel Xeon).", "r²SCAN response to a field in VASP (again, by damped steps, as the Born charges had missed their sum rule) (104 atoms): 8,076 s on 16 vCPUs (AMD EPYC)."]}